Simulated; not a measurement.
{"formula": "TaNb5", "space_group": "Cmmm", "property": "plasma frequency and Fermi velocity", "method": {"name": "r²SCAN", "program": "The DFT code and BoltzTraP2 26.3.1", "known_error": "In our tests on 28 metals, its plasma frequencies missed the measured ones by 13% in the median and were mostly too high, most of all in the magnets Fe and FeSn, at 1.7 and 2.6 times the measured."}, "notes": ["BoltzTraP2 interpolated the bands from 15771 irreducible k-points. The sums over the Fermi surface are at 300 K, without spin–orbit coupling. The plasma frequency is Drude's, unscreened. All electrons are taken to have one mean free path λ, which isn't calculated. Correlations that make electrons heavier are left out."], "values": {"plasma_frequency_eV": 8.12, "rms_fermi_velocity_1e5_m_per_s": 5.77, "resistivity_times_mean_free_path_1e-16_ohm_m2": 4.59, "lowest_plasma_frequency_eV": 7.65, "highest_plasma_frequency_eV": 8.4, "resistivity_times_mean_free_path_along_best_axis_1e-16_ohm_m2": 4.28, "resistivity_times_mean_free_path_along_worst_axis_1e-16_ohm_m2": 5.19}, "structure": {"cell": {"a": 4.693, "b": 9.914, "c": 4.649}, "sites": [["Ta", "2a", 0, 0, 0], ["Nb", "2c", 0.5, 0, 0.5], ["Nb", "4i", 0, 0.3318, 0], ["Nb", "4j", 0, 0.1667, 0.5]], "relaxed_in": "r²SCAN", "starting_structure": "a calculated one from the Alexandria database"}, "ground_state": {"method": "r²SCAN", "program": "dft", "energy_above_hull_meV_per_atom": 3, "magnetic_order": "none"}, "notes_on_the_results": {"notes": ["The plasma frequency is 8.40 eV along c, 8.29 along a and 7.65 along b, with a root mean square of 8.12. On their own k-mesh, these sums have 1.37 states per eV and atom at the Fermi level.", "The resistivity times λ is 4.28 × 10⁻¹⁶ Ω m² along c, 4.39 along a and 5.19 along b, with a harmonic mean of 4.59."]}, "run_times": {"this_property": ["r²SCAN single point with band energies (6 atoms, 432 k-points, bands at 125 k-points): 16 s on 4 vCPUs (AMD EPYC).", "r²SCAN single point with band energies, 20 runs (6 atoms, 432 k-points): from 8 s (bands at 320 k-points) to 22 s (bands at 1,972 k-points) on 16 vCPUs (AMD EPYC), summing to 4.9 min.", "BoltzTraP2, band interpolation and Boltzmann transport, 4 runs (6 atoms, 8 bands): from 15 s (125 irreducible k-points) to 41 s (2,100 irreducible k-points) on 4 vCPUs (AMD EPYC), summing to 89 s.", "BoltzTraP2, band interpolation and Boltzmann transport, 2 runs (6 atoms, 8 bands): 2.9 min (5,819 irreducible k-points) and 17 min (15,771 irreducible k-points) on 32 vCPUs.", "Together these used 12 vCPU-hours."]}}